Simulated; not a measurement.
{"formula": "Ag5AuF6", "space_group": "C2/m", "property": "band gap under pressure", "method": {"name": "r²SCAN, from cells of slightly less and more volume with the shape and atoms relaxed, at 0 K", "program": "dft", "known_error": "In our tests of r²SCAN on nine mostly stiff crystals without moments, the gap's dE/d ln V was on average 1.0 eV from the measured one and its dE/dP 7 meV per GPa, though a soft crystal's error per GPa can be many times that."}, "notes": ["The slopes leave out spin–orbit coupling, which can change them.", "The remaining notes are on the crystal's structure and ground state.", "r²SCAN puts Cu's and Ag's filled d levels too high, so such a compound's gap is typically 1 to 2 eV too narrow, and can close."], "caution": "Some of these results are doubtful; see the notes after them.", "values": {"gap_slope_with_pressure_meV_per_GPa": -17.5, "gap_slope_with_log_volume_eV": 0.88, "least_direct_gap_slope_with_log_volume_eV": 2.22, "hydrostatic_bulk_modulus_GPa": 50.4}, "structure": {"cell": {"a": 6.181, "b": 10.077, "c": 5.788, "beta": 95.71}, "sites": [["Ag", "2a", 0, 0, 0], ["Ag", "4g", 0, 0.3627, 0], ["Ag", "4h", 0, 0.2139, 0.5], ["Au", "2d", 0, 0.5, 0.5], ["F", "4i", 0.2139, 0, 0.6352], ["F", "8j", 0.1969, 0.1761, 0.194]], "relaxed_in": "r²SCAN", "starting_structure": "a calculated one from the Alexandria database"}, "ground_state": {"method": "r²SCAN", "program": "dft", "energy_above_hull_meV_per_atom": 44, "band_gap_eV": 0.69, "band_gap_with_spin_orbit_eV": 0.7, "magnetic_order": "none"}, "notes_on_the_results": {"notes": ["With 2% less and more volume (steps of 0.02 in ln V), and the shape and atoms relaxed, the pressure changes by +1.08 and −0.93 GPa, which is a bulk modulus of 50.4 GPa. Each 1% of volume changes a by −0.12%, b by −0.01% and c by 1.01%, and the angles too.", "The r²SCAN gap changes by −16 meV when squeezed and by +19 meV when stretched, so dE/d ln V is 0.88 eV and dE/dP is −17.5 meV per GPa.", "The least direct gap changes by −45 meV when squeezed and by +44 meV when stretched, so its dE/d ln V is 2.22 eV and its dE/dP is −44.0 meV per GPa.", "Its elastic constants didn't settle whether the structure is mechanically stable, and these results are for it with its symmetry kept.", "A slope of under 1 eV in the volume is within the method's error, so even its sign is unsure."]}, "run_times": {"this_property": ["r²SCAN relaxation in a fixed cell, 7 runs (12 atoms, 240 k-points): from 11 s (2 steps) to 20 s (4 steps) on 16 vCPUs (AMD EPYC), summing to 1.7 min.", "r²SCAN single point with band energies, 3 runs (12 atoms, bands at 77 k-points): from 6 s (128 k-points) to 9 s (120 k-points) on 16 vCPUs (AMD EPYC), summing to 24 s.", "Together these used 33 vCPU-minutes."]}}